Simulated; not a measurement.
{"formula": "BaSr2ZnO4", "space_group": "Cmcm", "property": "band gap", "method": {"name": "HSE06, without phonons or spin–orbit coupling, but for the values that name the coupling", "program": "dft"}, "notes": ["Coordinates of k are in the reciprocal axes of the conventional cell."], "values": {"band_gap_eV": 4.34, "gap_type": "indirect", "valence_top_at": "zone-boundary point k = (0.5, 0.5, 0)", "conduction_bottom_at": "Γ", "least_direct_gap_eV": 4.37, "least_direct_gap_at": "Γ", "band_gap_with_spin_orbit_eV": 4.33}, "structure": {"cell": {"a": 3.58, "b": 12.109, "c": 12.345}, "sites": [["Ba", "4c", 0, 0.1059, 0.25], ["Sr", "8f", 0, 0.369, 0.0459], ["Zn", "4c", 0, 0.8335, 0.25], ["O", "4a", 0, 0, 0], ["O", "4c", 0, 0.4218, 0.25], ["O", "8f", 0, 0.2658, 0.6264]], "relaxed_in": "r²SCAN", "starting_structure": "a calculated one from the Alexandria database"}, "ground_state": {"method": "r²SCAN", "program": "dft", "energy_above_hull_meV_per_atom": 23, "band_gap_eV": 3.35, "magnetic_order": "none"}, "notes_on_the_results": {"notes": ["The gap with spin–orbit coupling is HSE06's, less the 0.01 eV that the coupling takes from the gap in r²SCAN on this structure."], "on_the_method": {"known_error": "In our tests on crystals other than halides to which it gave 4 to 6 eV, HSE06 missed 14 measured band gaps by 0.4 eV on average, nearly always too narrow, and 28 edges of absorption by as much, either way."}}, "run_times": {"this_property": ["HSE06 single point with band energies (16 atoms, 24 k-points, bands at 4 k-points): 27 s on 16 vCPUs (AMD EPYC).", "r²SCAN+SOC single point with band energies (16 atoms, 48 k-points, with a search for the band edges over many further k-points): 35 s on 16 vCPUs (AMD EPYC).", "Together these used 17 vCPU-minutes.", "Of these, the runs added for a study of the band edges with spin–orbit coupling (methods run: r²SCAN+SOC) used 9.3 vCPU-minutes.", "A calculation may also rest on runs that weren't added for it."]}}